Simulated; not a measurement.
{"formula": "C16H18O6", "space_group": "P-1", "property": "band gap", "method": {"name": "HSE06, without phonons or spin–orbit coupling, but for the values that name the coupling", "program": "dft", "known_error": ""}, "notes": ["Coordinates of k are in the reciprocal axes of the conventional cell."], "structure": {"cell": {"a": 4.741, "b": 5.569, "c": 13.343, "alpha": 102.32, "beta": 93.86, "gamma": 91.8}, "sites": [["C", "2i", -0.0138, 0.3373, 0.1839], ["C", "2i", 0.121, 0.1212, 0.1602], ["C", "2i", 0.2044, 0.6266, 0.7356], ["C", "2i", 0.3162, 0.2564, 0.5361], ["C", "2i", 0.3159, 0.0628, 0.0787], ["C", "2i", 0.3413, 0.2067, 0.0055], ["C", "2i", 0.4982, 0.3478, 0.635], ["C", "2i", 0.4774, 0.8544, 0.072], ["H", "2i", 0.0611, -0.0016, 0.7386], ["H", "2i", 0.0252, 0.4867, 0.1461], ["H", "2i", 0.1715, 0.396, 0.5219], ["H", "2i", 0.1933, 0.0903, 0.5402], ["H", "2i", 0.2136, 0.3652, 0.0073], ["H", "2i", 0.4486, 0.2135, 0.4713], ["H", "2i", 0.3693, 0.7943, 0.3456], ["H", "2i", 0.3706, 0.4894, 0.367], ["H", "2i", 0.4666, 0.7452, 0.1298], ["O", "2i", 0.0809, 0.9423, 0.2105], ["O", "2i", 0.2585, 0.7807, 0.6839], ["O", "2i", 0.3215, 0.4072, 0.7208]], "relaxed_in": "r²SCAN+rVV10", "starting_structure": "a measured one from the Crystallography Open Database"}, "values": {"band_gap_eV": 3.07, "gap_type": "indirect", "valence_top_at": "zone-boundary point k = (0.5, 0, 0)", "conduction_bottom_at": "zone-boundary point k = (0, 0.5, −0.5)", "least_direct_gap_eV": 3.27, "least_direct_gap_at": "zone-boundary point k = (0.5, −0.5, 0)", "band_gap_with_spin_orbit_eV": 3.07}, "ground_state": {"method": "r²SCAN+rVV10", "program": "dft", "energy_above_hull_meV_per_atom": 178, "band_gap_eV": 2.42, "magnetic_order": "none"}, "notes_on_the_results": {"notes": ["Spin–orbit coupling doesn't change the gap in r²SCAN on this structure, and so is taken not to change HSE06's.", "The remaining notes are on the crystal's structure and ground state.", "Its volume ends 9% smaller than in the measured structure from which it began. The calculation leaves out thermal and zero-point expansion."]}, "run_times": {"this_property": ["HSE06 single point with band energies (40 atoms, 32 k-points, bands at 6 k-points): 26 s on 16 vCPUs (AMD EPYC).", "r²SCAN single point, 2 runs (40 atoms): 7 s (32 k-points) and 13 s (140 k-points) on 16 vCPUs (AMD EPYC).", "r²SCAN single point with band energies, 2 runs (40 atoms, 32 k-points): 7 s (bands at 51 k-points) and 12 s (bands at 141 k-points) on 16 vCPUs (AMD EPYC).", "r²SCAN+SOC single point with band energies (40 atoms, 32 k-points, with a search for the band edges over many further k-points): 12 s on 16 vCPUs (AMD EPYC).", "Together these used 21 vCPU-minutes.", "Of these, the runs added for a study of the band edges with spin–orbit coupling (methods run: r²SCAN, r²SCAN+SOC) used 14 vCPU-minutes.", "A calculation may also rest on runs that weren't added for it."]}}